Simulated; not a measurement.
{"formula": "Pa2N2S", "space_group": "P-3m1", "property": "band gap", "method": {"name": "HSE06, without phonons or spin–orbit coupling", "program": "dft", "known_error": "We have no test on such magnets, and in our tests on 44 magnetic insulators of 3d metals HSE06 missed the measured gap by 0.7 eV on average."}, "notes": ["Spin–orbit coupling, which is left out, splits the 5f bands of protactinium, and may change this gap markedly.", "HSE06 with spin–orbit coupling isn't set up here for magnets.", "The remaining notes are on the crystal's structure and ground state.", "Few compounds of Pa have been made, so a missing competing phase is likelier than usual.", "r²SCAN can choose the wrong magnetic order, or give one to a crystal that really has none."], "structure": {"cell": {"a": 3.851, "c": 6.684}, "sites": [["Pa", "2d", "1/3", "2/3", 0.2856], ["N", "2d", "1/3", "2/3", 0.6256], ["S", "1a", 0, 0, 0]], "relaxed_in": "r²SCAN", "starting_structure": "a calculated one from the Open Quantum Materials Database"}, "values": {"band_gap_eV": 0.3, "gap_type": "direct", "valence_top_at": "H", "conduction_bottom_at": "H", "least_direct_gap_eV": 0.3, "band_gap_with_spin_orbit_eV": null, "sizes_of_the_largest_moments_within_atomic_spheres_μB": {"Pa": 0.37}}, "ground_state": {"method": "r²SCAN", "program": "dft", "energy_above_hull_meV_per_atom": 0, "band_gap_eV": 0.08, "band_gap_with_spin_orbit_eV": 0.0, "magnetic_order": "antiferromagnetic"}, "run_times": {"this_property": ["HSE06 single point with band energies, 4 runs (5 atoms, 81 k-points, spin-polarised): from 1.9 min (bands at 7 k-points) to 2.9 min (bands at 5 k-points) on 16 vCPUs (Intel Xeon), summing to 9.2 min.", "PBEsol+U single point, 2 runs (5 atoms, 36 k-points, spin-polarised): 7 to 8 s each on 4 vCPUs (Intel Xeon).", "PBEsol+U search for the lowest filling of the orbitals (5 atoms, 36 k-points, spin-polarised, light settings): 8 s on 4 vCPUs (Intel Xeon).", "Together these used 2.5 vCPU-hours."]}}